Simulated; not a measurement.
{"formula": "CaN", "space_group": "C2/m", "property": "lattice thermal conductivity", "of": {"temperature_K": 600}, "method": {"name": "the phonons' Boltzmann equation with three-phonon, four-phonon and isotope scattering but none by spins, and wave-like tunnelling between branches, on forces from r²SCAN", "program": "The DFT code, and phono3py 4.13, with our own scripts for the force constants, the four-phonon rates and the isotopes' scattering", "known_error": "In our test of r²SCAN near 300 K on 44 crystals that are bonded in three dimensions, it lay typically 13% above single crystals' measured values and 50% above polycrystals', and one in ten was off by a factor of 2. None of those was a metal or a magnet, or held hydrogen. Our first tests had four-phonon rates from the quartic constants alone. With this record's method, on r²SCAN's or r²SCAN+rVV10's forces from the DFT code, 68 crystals' conductivities near 300 K lay a median of 12% above their measured values, and missed them by a factor of 1.3 on average. Most of those have no molecular ion."}, "notes": ["The conductivity is a mean over directions, for the perfect lattice as it is at 0 K, whether or not that survives to this temperature.", "The strongest bonds set the cubic forces' share, which says little of a loosely held atom.", "The carriers' medians are weighted by the heat that each mode carries, and that of the free path needn't be the product of the other two. These medians follow whichever modes still carry the heat, so more scattering can raise them.", "The carriers' speed along a direction is only its part that way, and the figures that name no direction are of the mean.", "Branches are counted from the lowest at each wavevector.", "The phonons' mesh has 1,350 wavevectors, and a listed mode's share of the heat is that of all its equivalent wavevectors together. The modes nearest Γ also stand for the longer waves that the mesh misses, so their shares, and those of the lowest frequencies, depend on the mesh.", "Tunnelling between branches is in the conductivity, and is left out of the shares of the heat and of the medians.", "An element's sites are numbered in the order in which the structure lists them.", "The heat capacity and the diffusivity too are the vibrations' alone.", "Wavevectors q are in the reciprocal axes of the conventional cell.", "The remaining notes are on the crystal's structure and ground state.", "r²SCAN can choose the wrong magnetic order, or give one to a crystal that really has none."], "caution": "Some of these results are doubtful; see the notes after them.", "values": {"conductivity_W_per_m_K": 3.4, "conductivity_by_axis_W_per_m_K": {"a": 2.1, "b": 4.8, "c": 3.3}, "principal_conductivities_W_per_m_K": [2.0, 3.5, 4.8], "isotopically_pure_conductivity_W_per_m_K": 3.4, "conductivity_in_100_nm_grains_W_per_m_K": 3.0, "conductivity_by_axis_within_one_100_nm_grain_W_per_m_K": {"a": 1.8, "b": 4.2, "c": 2.8}, "frequency_below_which_heat_is_carried_in_100_nm_grains_cm-1": {"50%": 112, "90%": 276}, "percent_of_heat_by_the_lowest_three_branches_in_100_nm_grains": 66, "lattice_thermal_diffusivity_mm2_per_s": 1.5, "isochoric_heat_capacity_MJ_per_m3_K": 2.21, "heat_carriers": {"median_free_path_nm": 7.3, "median_speed_km_per_s": 3.5, "median_lifetime_ps": 2.0, "percent_of_heat_capacity_that_carries_half_the_heat": 2.7}, "heat_carriers_along_the_best_direction": {"median_speed_km_per_s": 2.7, "median_lifetime_ps": 1.6, "percent_of_heat_capacity_that_carries_half_the_heat": 2.9}, "heat_carriers_along_the_worst_direction": {"median_speed_km_per_s": 2.2, "median_lifetime_ps": 3.2, "percent_of_heat_capacity_that_carries_half_the_heat": 0.73}, "frequency_below_which_heat_is_carried_cm-1": {"50%": 99, "90%": 260}, "percent_of_heat_by_frequency_cm-1": {"0 to 50": 21, "50 to 100": 30, "100 to 150": 20, "150 to 200": 13, "200 to 250": 5, "250 to 300": 4, "300 to 350": 1, "350 to 400": 3, "over 400": 3}, "percent_of_heat_by_branch": {"1": 18, "2": 28, "3": 24, "4": 5, "5": 3, "6": 3, "7 to 24": 18}, "modes_that_carry_the_most_heat": [{"branch": 3, "at": "q = (1/5, 0, 0)", "equivalent_wavevectors": 2, "frequency_cm-1": 34, "speed_km_per_s": 6.6, "lifetime_ps": 19, "percent_of_heat": 1.9}, {"branch": 3, "at": "q = (0, 1/15, 0)", "equivalent_wavevectors": 2, "frequency_cm-1": 43, "speed_km_per_s": 6.8, "lifetime_ps": 13, "percent_of_heat": 1.8}, {"branch": 3, "at": "q = (0, 1/15, 1/9)", "equivalent_wavevectors": 4, "frequency_cm-1": 59, "speed_km_per_s": 6.6, "lifetime_ps": 7.8, "percent_of_heat": 1.6}, {"branch": 2, "at": "q = (0, 0, 1/9)", "equivalent_wavevectors": 2, "frequency_cm-1": 24, "speed_km_per_s": 4.1, "lifetime_ps": 32, "percent_of_heat": 1.4}, {"branch": 2, "at": "q = (1/5, 1/15, 0)", "equivalent_wavevectors": 4, "frequency_cm-1": 36, "speed_km_per_s": 4.8, "lifetime_ps": 13, "percent_of_heat": 1.4}, {"branch": 2, "at": "q = (0, 1/15, 0)", "equivalent_wavevectors": 2, "frequency_cm-1": 26, "speed_km_per_s": 4.2, "lifetime_ps": 26, "percent_of_heat": 1.4}, {"branch": 3, "at": "q = (0, 0, 1/9)", "equivalent_wavevectors": 2, "frequency_cm-1": 44, "speed_km_per_s": 7.6, "lifetime_ps": 6.5, "percent_of_heat": 1.0}, {"branch": 1, "at": "q = (1/5, 1/15, 0)", "equivalent_wavevectors": 4, "frequency_cm-1": 30, "speed_km_per_s": 3.8, "lifetime_ps": 14, "percent_of_heat": 0.9}], "heat_capacity_weighted_anharmonic_linewidth_percent_of_frequency": 3.8, "cubic_forces_at_classical_thermal_displacements_percent_of_harmonic": 28, "four_phonon_percent_of_heat_carrying_phonons_scattering": 8, "tunnelling_percent_of_conductivity": 9}, "structure": {"cell": {"a": 12.659, "b": 3.552, "c": 6.264, "beta": 94.73}, "sites": [["Ca", "4i", 0.1455, 0, 0.4135], ["Ca", "4i", 0.3414, 0, 0.1143], ["N", "4i", 0.2589, 0, 0.7522], ["N", "4i", 0.4761, 0, 0.4093]], "relaxed_in": "r²SCAN", "starting_structure": "a guess, made by putting other elements into another crystal's structure, and relaxing or resizing it with learned potentials"}, "ground_state": {"method": "r²SCAN", "program": "dft", "energy_above_hull_meV_per_atom": 0, "magnetic_order": "antiferromagnetic"}, "notes_on_the_results": {"notes": ["The force constants were fitted to the forces in 86 randomly displaced supercells, without the long-range forces of Born charges, which couldn't be calculated.", "The isotopes' scattering is by Tamura's formula, with each atom's density of modes from our own sum over 41,666 wavevectors, in place of phono3py's widths.", "The four-phonon rates are our own sum of the golden rule. Beside the quartic constants, their amplitude has the cubic ones in second order, which cancel much of the quartic term where stiff bonds swing.", "Resonances, which the three-phonon rates already count, are subtracted from the four-phonon ones, and a rate that then falls below zero is set to zero.", "The direction of the lowest principal value lies 19° from a.", "The forces are those of the antiferromagnetic state that was calculated, at 0 K. Its spins then have less symmetry than the crystal, so the fit averages the force constants over their domains, and misses the harmonic forces by 1.4%. Heat that the spins carry is left out, and so is their scattering of phonons. That scattering would lower the lattice's part, above all where the spins are disordered. In our test at 300 K, MnF₂, MnO and MnTe, and NiO and Fe₂O₃ with a U, came out at 0.7 to 1.4 times their measured conductivities, but Cr₂O₃ at 3.4 times.", "The conductivity would be 18% higher without four-phonon scattering, and 2% lower in the relaxation-time approximation.", "Our own correction for the longest sound waves, which phono3py's mesh samples poorly, gives 8% of the conductivity.", "The grains' walls are taken to scatter every phonon. The conductivity in grains includes 0.31 W/(m K) of tunnelling, which was calculated again with the walls' scattering added to the modes' widths. The values by axis within one grain include tunnelling.", "Tunnelling isn't calculated again for the mean values without four-phonon scattering and with one isotope of each element, but is held at 0.31 W/(m K).", "By the fitted force constants, the lowest optical mode at Γ is 159 cm⁻¹, moving the atoms mostly along b, with 67% of its kinetic energy on Ca (48% on Ca2 and 19% on Ca1) and 33% on N (31% on N2); and the lowest mode of the waves that double the cell, at the zone-boundary point q = (1, 0, 0), is 58 cm⁻¹, moving the atoms mostly along b, with 85% of its kinetic energy on Ca (50% on Ca2 and 35% on Ca1) and 15% on N (15% on N1). A mode can be low because its atoms are heavy, so these shares needn't show which atom is held most loosely.", "A separate calculation of its harmonic spectrum, by frozen waves, found no imaginary mode at its own wavevectors.", "The remaining notes are on the crystal's structure and ground state.", "Where a spin is spread over several atoms, as here, the gap in r²SCAN was typically about half of HSE06's in our tests."]}, "run_times": {"this_property": ["Drawing of randomly displaced supercells: 2 s on 4 vCPUs (Intel Xeon).", "r²SCAN single point, 90 runs (spin-polarised): from 16 s (64 atoms, 2×2×2 k-mesh) to 87 s (80 atoms, 16 k-points) on 16 vCPUs (AMD EPYC), summing to 52 min.", "PBEsol single point (16 atoms, 36 k-points, spin-polarised): 11 s on 4 vCPUs (AMD EPYC).", "PBEsol single point (16 atoms, 150 k-points, spin-polarised): 13 s on 16 vCPUs (AMD EPYC).", "PBEsol relaxation, 2 runs (16 atoms, spin-polarised): 12 s (64 k-points, 6 steps) and 22 s (150 k-points, 3 steps) on 16 vCPUs (AMD EPYC).", "PBEsol single point with band energies, 3 runs (16 atoms, 150 k-points, spin-polarised): from 14 s (bands at 15 k-points) to 24 s (bands at 260 k-points) on 16 vCPUs (AMD EPYC), summing to 54 s.", "phono3py and our own script, phonon Boltzmann transport with three-phonon scattering and randomly sampled four-phonon processes, after a fit of force constants to given forces (8 atoms, 1,350 three-phonon q-points): 22 min on 16 vCPUs (AMD EPYC).", "Together these used 20 vCPU-hours."]}}